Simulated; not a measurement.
{"formula": "K7N12Cl", "space_group": "R-3", "property": "magnetic ground state among collinear orders", "method": {"name": "r²SCAN", "program": "dft", "known_error": "On metals with no moment on V to Ni or in an f shell in our tests, it told rightly whether a magnet has a net moment or is an antiferromagnet in 4 of 7, gave moments to 7 of 18 that have no magnetic order, and made weak magnets' moments several times too large. Its competing phases and elements may have used any of our builds. Put on one zero, their energies agreed within 0.13 meV per atom in nine of ten, but about one magnetic run in fifty ended in another state."}, "notes": ["The moments are spins alone, and a site's is that within a sphere whose radius is about 0.4 of its atom's shortest bond.", "A label such as N1 counts that element's sites, in the structure's order.", "The polarisation is averaged over about 0.1 eV.", "r²SCAN can give a metal moments that are too large, or that the real one lacks, and can choose the wrong order."], "caution": "Some of these results are doubtful; see the notes after them.", "structure": {"cell": {"a": 11.463, "c": 11.065}, "sites": [["K", "3a", 0, 0, 0], ["K", "18f", 0.0631, 0.2466, 0.6487], ["N", "18f", 0.0103, 0.2379, 0.1381], ["N", "18f", 0.0806, 0.2253, 0.207], ["Cl", "3b", 0, 0, 0.5]], "relaxed_in": "r²SCAN", "starting_structure": "a calculated one from the Alexandria database"}, "values": {"magnetic_order": "ferromagnetic", "kind_of_order_is_decided_in_this_method": false, "net_moment_μB_per_formula_unit": 6.0, "magnetisation_T": 0.17, "site_moments_μB": {"N1": 0.14, "N2": 0.15}, "spin_polarisation_at_fermi_level_percent": 100, "whole_band_gap_of_the_insulating_spin_eV": 5.38, "list_of_orders": [{"order": "parallel spins (0.2 μB on only 2/3 of the N)", "energy_meV_per_magnetic_atom": 0}, {"order": "parallel spins (0.1 μB on N)", "energy_meV_per_magnetic_atom": 2.3}, {"order": "no moments", "energy_meV_per_magnetic_atom": 41}]}, "ground_state": {"method": "r²SCAN", "program": "dft", "energy_above_hull_meV_per_atom": 44}, "notes_on_the_results": {"notes": ["By their coarse meshes of k-points, the list's energies can be several meV off.", "The magnetic order is undecided, since the lowest states are too close to rank with confidence. One of them has a net moment of 2.0 μB per formula unit, and the values are for another.", "No state is clearly lower than this one, of those found from eight collinear starts. The list's distances and energies, per N, are from rougher runs with fewer k-points, on the structure relaxed from parallel spins. With the two compared states relaxed and with the full k-points, the best other state lies 38 meV per N higher. Most of the moment lies outside the spheres of the atoms that count as magnetic, so these energies aren't couplings between those atoms' spins. One rougher run, whose opposed spins are slight within the atomic spheres, ended 3.3 meV per N above parallel spins, and isn't counted among the other states. So parallel spins may lead by less or not at all.", "It is a half-metal, with its gap in the minority spin."]}}